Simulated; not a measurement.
{"formula": "BaLa2ZnS5", "space_group": "I4/mcm", "property": "point defect", "of": {"defect": "Dy on La's site"}, "method": {"name": "r²SCAN supercell at one k-point, searched from several starting structures in PBEsol, corrected for its size, and set against HSE06's band edges, with the 4f electrons of Dy held in the core, as many as Dy³⁺ has", "program": "VASP 6.6.1, with our DFT code for the band edges and the permittivity, and pydefect 0.10.1 for the correction", "known_error": "This sort of defect wasn't checked systematically, but donors' levels deeper than 0.1 eV were 0.4 eV from measured ones on average, and anion vacancies' 0.6 eV; any level at which the 4f shell of Dy gains or loses an electron is missing, and so is any charge that needs one, and localised holes were up to 0.8 eV too deep; formation energies were 0.5 eV off for Schottky and Frenkel pairs, nearly all in halides, and a like calculation of neutral oxygen vacancies was 0.8 eV off."}, "notes": ["Charges from +4 to −2 were calculated, in a supercell of 72 atoms whose images lie 11.3 Å apart. There, at one mean-value k-point, away from Γ, VASP relaxed 21 defect structures with PBEsol, and then, with r²SCAN, the best at each charge that the defect held. A relaxation stops, often at its first step in the second functional, once it is predicted to gain under 4 meV more in the first or 8 meV in the second, and that gain is counted. One that runs out of steps may have up to 50 meV left. The size correction (after Kumagai and Oba) uses a static permittivity of 20 to 22 by axis.", "The remaining notes are on the crystal's structure and ground state.", "The gap in r²SCAN is typically 20 to 30% too narrow, by our tests."], "caution": "Some of these results are doubtful; see the notes after them.", "structure": {"cell": {"a": 8.009, "c": 13.671}, "sites": [["Ba", "4a", 0, 0, 0.25], ["La", "8h", 0.1632, 0.6632, 0], ["Zn", "4b", 0, 0.5, 0.25], ["S", "4c", 0, 0, 0], ["S", "16l", 0.1495, 0.6495, 0.3633]], "relaxed_in": "r²SCAN", "starting_structure": "a measured one from the Crystallography Open Database"}, "values": {"host_band_gap_eV": 2.33, "stable_charges": [1, 0], "transition_levels": [{"charges": "+1/0", "above_valence_band_eV": 0.13, "below_conduction_band_eV": 2.2}], "formation_energy_with_fermi_level_at_valence_band_top_eV": {"+1": 0.38, "0": 0.51}, "formation_energy_with_fermi_level_in_mid_gap_eV": 0.51, "growth_for_these_energies": {"favours_the_defect": "most", "chemical_potentials_from_elements_at_0_K_eV": {"Dy": -3.24, "La": -3.36}, "in_equilibrium_with": ["solid ZnS from the Materials Project", "solid BaDy₂S₄ from the Materials Project"]}, "unpaired_electrons_outside_4f_shells": {"+1": 1, "0": 0}}, "ground_state": {"method": "r²SCAN", "program": "our DFT code", "energy_above_hull_meV_per_atom": 0, "magnetic_order": "none"}, "notes_on_the_results": {"notes": ["Aligned by the mean electrostatic potential, HSE06's valence-band top lies 0.36 eV below r²SCAN's, and its conduction-band bottom 0.13 eV above r²SCAN's, whose gap is 1.84 eV with the supercell's settings. Unless it is said below, a deep level stays put while those edges move, so its depth changes by that edge's shift.", "At the level (+1/0) the hole is localised on a single S (one with 2 Ba, 1 Dy and 3 La neighbours). Its energy is taken from the orbital that it empties, in the distorted cell with that orbital filled, since r²SCAN would spread it out, and moves with the valence-band top from r²SCAN to HSE06. In our tests holes that spread this far over their neighbours came out 0.2 to 0.3 eV too deep in a cell of the usual size.", "At a charge of 0, it has 8 S at 2.74 to 3.04 Å, where La had 8 S at 2.83 to 3.13 Å. At a charge of +1 the defect has the localised hole. 52% of its orbital is on one S, with 8% on another S nearby. The first S's bond to Dy, of 2.96 Å, hardly changes, its 3 bonds to La, of 2.97 to 3.03 Å, lengthen by between 0.05 and 0.14 Å, and its 2 bonds to Ba, of 3.40 Å, lengthen by 0.14 Å.", "The 4f electrons of Dy are held in the core, so any band edge, level or trapping that they would bring is left out. Much of the conduction-band bottom lies on La, whose 4f levels r²SCAN misplaces, so the defect's levels are less sure than usual.", "These further numbers aren't settled. The distortion that traps the hole costs 0.47 eV, so that its light would peak at 1.73 eV.", "With the Fermi level at the valence-band top, the formation energy is 1.58 eV at a charge of +2. By these runs that charge is never stable, and in a larger cell the defect may not keep it.", "At a charge of +1 the hole is no deeper than so loose a carrier can come out too deep, so it may not be localised at all. An electron that might trap itself beside it wasn't sought. Only the nearest neighbours are listed, so longer bonds may be left out."]}, "run_times": {"this_property": ["Our DFT code, r²SCAN single point (18 atoms, 3×3×3 k-mesh): 11 s on 4 vCPUs (AMD EPYC).", "Our DFT code, HSE06 single point with band energies (18 atoms, 3×3×3 k-mesh, bands at 1 k-point): 1.8 min on 16 vCPUs (AMD EPYC).", "Our DFT code, r²SCAN single point with band energies (18 atoms, 75 k-points, bands at 4 k-points): 19 s on 4 vCPUs (AMD EPYC).", "Our DFT code, r²SCAN DFPT Γ-point phonons, permittivity and Born charges with their ground state (18 atoms, 32 k-points, further k-points of its own for the field's response): 43 s on 16 vCPUs (AMD EPYC).", "pydefect, finite-size charge corrections, 28 runs: 2 to 10 s each on 4 vCPUs (AMD EPYC), summing to 1.9 min.", "Its runs, timed or not, include those on the perfect crystal, and any on an element, but not those behind its hull of competing phases."]}}